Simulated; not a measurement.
{"material": "amorphous As₄₅In₁₅Se₄₀", "nominal_atomic_percent": {"As": 45.0, "In": 15.0, "Se": 40.0}, "how_its_cells_were_made": "A learned potential (a NEP) cooled 6 melts of about 100 atoms (starting temperature 1200 K) at 0.7 K/ps, under 0.3 GPa, and another, PET-MAD, annealed them. VASP, in r²SCAN+rVV10 without spin, then relaxed each glass's atoms and volume at 0 K. The melts were cooled under a load, which was chosen to bring six trial glasses near their measured densities. So fast a quench leaves more disorder than a real glass has, and the composition may really crystallise or unmix.", "cell": "Number 3 of 6. One cell's values scatter about the glass's.", "atoms_in_the_cell": {"As": 45, "In": 15, "Se": 40}, "structure": {"method": "A learned potential's quench, last relaxed in r²SCAN+rVV10 by our DFT code.", "cubic_cell_side_angstrom": 14.006, "positions_angstrom": {"As": [[3.55, 4.17, 12.2], [10.0, 13.07, 0.43], [8.66, 0.58, 7.77], [6.36, 12.19, 9.85], [6.59, 8.0, 1.89], [13.2, 0.08, 5.98], [8.45, 3.72, 10.56], [1.46, 9.42, 13.65], [10.76, 7.75, 8.96], [8.2, 12.03, 13.0], [3.58, 6.76, 13.73], [0.5, 3.21, 10.47], [6.59, 8.03, 4.33], [2.6, 13.67, 7.65], [13.59, 1.09, 9.51], [10.16, 5.3, 8.55], [9.2, 0.91, 3.82], [8.41, 2.21, 5.87], [8.25, 13.47, 10.95], [5.3, 9.91, 13.1], [3.72, 11.85, 12.7], [12.03, 7.82, 6.81], [1.13, 6.97, 13.19], [3.67, 9.05, 0.76], [6.71, 6.26, 12.65], [2.13, 10.34, 11.49], [0.13, 6.87, 7.67], [7.01, 0.3, 12.9], [9.33, 11.17, 8.36], [4.49, 9.29, 4.63], [8.86, 1.29, 0.31], [10.31, 2.01, 10.92], [11.6, 3.86, 11.81], [2.85, 2.4, 10.48], [0.71, 1.46, 7.34], [3.88, 7.5, 11.35], [5.21, 5.46, 10.83], [6.43, 11.45, 0.66], [13.46, 2.41, 12.58], [10.19, 12.94, 6.76], [1.7, 6.45, 10.83], [0.4, 8.24, 9.68], [12.4, 7.33, 10.77], [8.35, 7.29, 11.04], [5.89, 5.68, 4.55]], "In": [[13.19, 9.9, 2.73], [5.68, 3.73, 7.89], [10.45, 4.38, 0.08], [2.02, 6.83, 4.25], [0.54, 13.5, 3.72], [12.39, 6.28, 2.7], [6.78, 7.96, 7.58], [10.08, 8.27, 0.96], [13.29, 3.8, 6.62], [13.77, 12.91, 0.04], [11.88, 9.79, 11.78], [2.41, 2.05, 0.76], [13.26, 2.6, 2.57], [1.19, 10.78, 6.23], [6.77, 11.52, 5.84]], "Se": [[4.85, 6.11, 6.69], [11.18, 5.53, 6.35], [3.1, 3.64, 8.43], [11.75, 10.38, 0.48], [12.91, 10.85, 5.14], [6.61, 2.35, 9.98], [10.97, 8.3, 3.51], [7.97, 5.55, 7.61], [9.18, 9.05, 12.47], [7.38, 1.05, 2.24], [1.92, 8.12, 6.56], [11.49, 2.11, 8.72], [0.13, 4.98, 4.36], [8.7, 9.66, 6.52], [6.42, 13.5, 7.7], [11.9, 6.58, 0.07], [0.01, 11.59, 11.64], [12.42, 0.16, 2.01], [0.38, 3.84, 0.33], [1.19, 11.63, 1.99], [0.7, 7.79, 2.26], [12.02, 1.96, 5.09], [2.83, 12.78, 5.45], [11.53, 10.71, 9.07], [6.05, 2.28, 5.7], [10.88, 3.96, 2.61], [8.27, 6.34, 1.79], [1.71, 0.33, 13.0], [4.7, 2.9, 13.88], [1.21, 11.96, 8.54], [7.99, 10.01, 1.87], [4.45, 13.29, 10.84], [4.87, 9.9, 6.97], [9.06, 12.57, 4.62], [5.25, 11.36, 3.7], [3.97, 5.57, 3.13], [1.81, 1.83, 3.27], [7.92, 4.15, 12.97], [6.77, 8.75, 10.02], [11.39, 13.42, 12.56]]}}, "density": {"method": "The volume that VASP's r²SCAN+rVV10 gave after the learned potential's quench.", "known_error": "It was about 4% under the measured density in 32 chalcogenide glasses and films.", "g_per_cm3": 4.99}, "thermal_conductivity": {"method": "Calculated by the harmonic theory of Allen and Feldman, in r²SCAN+rVV10 without spin, by our plane-wave PAW DFT code. That relaxed the cell's atoms again at its volume, to 0.003 eV/Å, and found its force constants by perturbation theory, at 300 eV and Γ. They were interpolated to 4×4×4 wavevectors. The long-ranged forces of the Born charges are left out in this cell, where the filled and empty levels at that k-point, which may be a defect's, lie within 0.5 eV, and the levels there are smeared by 0.05 eV. A mode's diffusivity sums its couplings to the others by the heat flux, and we gave that sum's delta function a Gaussian's standard deviation of 0.42 meV, which is four spacings of the lower half of the modes. The modes have Bose–Einstein statistics, and the structure is frozen at every temperature. Anharmonicity, the long free paths of sound waves, any electrons' heat and a film's interfaces are left out.", "known_error": "It usually reads low, and it failed its check on changes. For about 35 chalcogenide glasses and films at room temperature, it gave a median of about 0.75 of the measured value, and 0.6 to 1.15 for eight in ten. Most bulk selenides read about 0.7, as did Ge₂Sb₂Te₅, the best-measured film, while one laboratory's films and two Te-rich glasses mostly read high. It followed the changes among bulk Ge–Ga–Se glasses, but among like tellurides it did worse than assuming none. Other temperatures are unchecked, and many such glasses soften or crystallise below 600 K.", "at_300_k_w_per_m_k": 0.178, "along_x_y_and_z_at_300_k_w_per_m_k": [0.181, 0.171, 0.183], "by_temperature_w_per_m_k": {"100 K": 0.161, "150 K": 0.171, "200 K": 0.175, "250 K": 0.177, "300 K": 0.178, "400 K": 0.18, "500 K": 0.18, "600 K": 0.18}}, "run_times": ["r²SCAN+rVV10 relaxation, perturbation theory and Allen–Feldman sums in our DFT code (100 atoms): 866 s on 16 vCPUs (AMD EPYC)."]}